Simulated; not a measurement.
{"formula": "C14H10ClNO2", "space_group": "Cc", "property": "Bader charges", "method": {"name": "r²SCAN+rVV10, with Bader's analysis of the density", "program": "our DFT code", "known_error": "In our tests on over 100 crystals, our DFT code's and VASP's mean charges of an element differed by 0.01 e in the median, and by about 0.3 e at most, in perchlorates, where our DFT code's match a calculation with all the electrons."}, "notes": ["Sites are numbered by element in the order of the structure's list, and are given only where an element's atoms differ by 0.05 e or more.", "A Bader charge is not an oxidation state: in a salt it's usually smaller, and in an alloy it also counts how the atoms share the space.", "Our own script averages the atoms' charges, and gives any maximum of the density on a bond between two like atoms of a non-metal or metalloid to those atoms.", "The remaining notes are on the crystal's structure and ground state.", "In a crystal of molecules, the gap in r²SCAN+rVV10 was typically 35 to 45% narrower than by G₀W₀ in our tests."], "structure": {"cell": {"a": 9.196, "b": 22.245, "c": 6.911, "beta": 124.13}, "sites": [["C", "4a", 0, 0.0019, 0], ["C", "4a", 0.0026, 0.0641, 0.9892], ["C", "4a", 0.1443, 0.2727, 0.0394], ["C", "4a", 0.151, 0.324, 0.7398], ["C", "4a", 0.172, 0.0212, 0.5693], ["C", "4a", 0.1786, 0.084, 0.0475], ["C", "4a", 0.2011, 0.4961, 0.3734], ["C", "4a", 0.2033, 0.4334, 0.3626], ["C", "4a", 0.2238, 0.2822, 0.9204], ["C", "4a", 0.3505, 0.4705, 0.9433], ["C", "4a", 0.3547, 0.4023, 0.4217], ["C", "4a", 0.4205, 0.1523, 0.2981], ["C", "4a", 0.4963, 0.1949, 0.4795], ["C", "4a", 0.502, 0.1435, 0.1794], ["H", "4a", 0.0807, 0.4815, 0.8252], ["H", "4a", 0.0836, 0.4089, 0.3055], ["H", "4a", 0.1729, 0.1025, 0.8967], ["H", "4a", 0.1947, 0.24, 0.1783], ["H", "4a", 0.2109, 0.3318, 0.6446], ["H", "4a", 0.2496, 0.1163, 0.3692], ["H", "4a", 0.3412, 0.2573, 0.9701], ["H", "4a", 0.3504, 0.4219, 0.9508], ["H", "4a", 0.3553, 0.3536, 0.4111], ["H", "4a", 0.4486, 0.1108, 0.0391], ["O", "4a", 0.2239, 0.0728, 0.6009], ["O", "4a", 0.2748, 0.0255, 0.0942], ["N", "4a", 0.2672, 0.1233, 0.2383], ["Cl", "4a", 0.399, 0.2085, 0.6307]], "relaxed_in": "r²SCAN+rVV10", "starting_structure": "a measured one from the Crystallography Open Database"}, "values": {"mean_charges_e": {"C": 0.19, "H": 0.12, "O": -1.17, "N": -1.29, "Cl": -0.26}, "charges_of_unlike_sites_e": {"C1": -0.03, "C2": -0.04, "C3": 0.0, "C4": -0.03, "C5": 1.61, "C6": 0.81, "C7": -0.01, "C8": -0.03, "C9": -0.03, "C10": -0.01, "C11": -0.01, "C12": 0.45, "C13": 0.03, "C14": -0.03, "H1": 0.1, "H2": 0.08, "H3": 0.11, "H4": 0.09, "H5": 0.05, "H6": 0.48, "H7": 0.07, "H8": 0.08, "H9": 0.08, "H10": 0.08, "O1": -1.25, "O2": -1.08}, "mean_basin_volumes_Å3": {"C": 10.0, "H": 6.0, "O": 16.4, "N": 13.7, "Cl": 30.2}}, "ground_state": {"method": "r²SCAN+rVV10", "program": "our DFT code", "energy_above_hull_meV_per_atom": 254, "magnetic_order": "none"}, "notes_on_the_results": {"notes": ["The basins leave out 5% of the cell, where the density is under 0.001 electrons per bohr³.", "The remaining notes are on the crystal's structure and ground state.", "Its volume ends 6% smaller than in the measured structure from which it began. The calculation leaves out thermal and zero-point expansion."]}, "run_times": {"this_property": ["Our DFT code, r²SCAN+rVV10 single point with Bader charges (56 atoms, 80 k-points): 39 s on 16 vCPUs (AMD EPYC)."]}}